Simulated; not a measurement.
{"formula": "LaNiN3", "space_group": "C2/m", "property": "orbital make-up of the electronic states", "method": {"name": "r²SCAN, with Löwdin's projections of the states", "program": "our DFT code", "known_error": "In our tests on 61 crystals, our DFT code and VASP agreed within 0.05 eV on a centre and 1 point on a share nine times in ten, but another choice of orbitals often changes a share by 10 to 60% of itself, and typically moves a centre by 0.1 eV, or by 0.3 for an early metal's d and 0.7 for a metal's p."}, "notes": ["Our DFT code projects the states on free atoms' orbitals, made orthogonal by Löwdin's method, and our own script averages over energy, so counts and shares are approximate.", "A shell's centre is the mean energy of the middle 80% of its filled states, over all its element's atoms, and its marks are the means around their 10% and 90% points. Its count includes its share of the bonds, so a formally empty shell has one too.", "What a shell has below the lowest energy that is counted, as in the 2s bands of N, O and F, is left out, so its count can be short.", "Energies are from the valence-band top, and states are counted down to −12 eV. A shell may have gaps between its marks, so its centre is a mean and needn't be a level. Weight in a distant band can pull a mark far out, and the centre too.", "The shares of the highest filled and the lowest empty state are means over any states that are degenerate with them. Those within 0.3 eV can differ, since a flatter band nearby can outweigh that state.", "The rest of the states lies in shells that aren't named, such as most elements' outer s, or in no orbital, as between the atoms. Most metals' empty p shells aren't projected on, so their neighbours' counts and shares take in part of that weight.", "The d shell of La is wide enough to take in part of the neighbours' states, so its weight in the filled states can be too high.", "The f shell of La is empty in the free atom, so its count is mixed in from other states, and its weight in the filled states depends much on the projection.", "r²SCAN puts the empty f levels of La too low, so their share of the lowest empty states can be too high."], "caution": "The crystal's structure or ground state is in some doubt; see the notes after the results.", "values": {"filled_shells": {"La 5d": {"electrons_per_atom": 1.5, "centre_eV": -2.97, "lower_mark_eV": -6.3, "upper_mark_eV": -0.9}, "La 4f": {"electrons_per_atom": 0.2, "centre_eV": -2.35, "lower_mark_eV": -4.9, "upper_mark_eV": -0.5}, "Ni 3d": {"electrons_per_atom": 8.5, "centre_eV": -2.25, "lower_mark_eV": -4.1, "upper_mark_eV": -0.8}, "N 2p": {"electrons_per_atom": 3.3, "centre_eV": -5.66, "lower_mark_eV": -8.6, "upper_mark_eV": -1.5}}, "shares_within_0.3_eV_of_the_valence_band_top_percent": {"Ni 3d": 58, "N 2p": 27, "La 5d": 7, "La 4f": 3, "the rest": 5}, "shares_within_0.3_eV_of_the_conduction_band_bottom_percent": {"N 2p": 53, "Ni 3d": 19, "La 5d": 15, "La 4f": 4, "the rest": 9}, "shares_of_the_highest_filled_state_percent": {"Ni 3d": 46, "N 2p": 38, "La 4f": 6, "La 5d": 2, "the rest": 7}, "shares_of_the_lowest_empty_state_percent": {"N 2p": 48, "La 5d": 21, "Ni 3d": 18, "La 4f": 4, "the rest": 9}}, "structure": {"cell": {"a": 10.706, "b": 3.96, "c": 7.822, "beta": 105.59}, "sites": [["La", "4i", 0.1584, 0, 0.3139], ["Ni", "4i", 0.4392, 0, 0.3266], ["N", "4i", 0.3515, 0, 0.952], ["N", "4i", 0.3702, 0, 0.5256], ["N", "4i", 0.3879, 0, 0.105]], "relaxed_in": "r²SCAN", "starting_structure": "a calculated one, made by putting other elements into a structure from the Materials Project or the Crystallography Open Database and relaxing it with the learned potential PET-OMat"}, "ground_state": {"method": "r²SCAN", "program": "our DFT code", "energy_above_hull_meV_per_atom": 48, "magnetic_order": "none"}, "notes_on_the_results": {"notes": ["The remaining notes are on the crystal's structure and ground state.", "In r²SCAN, a gap as narrow as this crystal's is often half the real one, or less."]}, "run_times": {"this_property": ["Our DFT code, r²SCAN single point with density of states (10 atoms, 256 k-points, 1,800-point k-mesh for the density of states): 30 s on 16 vCPUs (AMD EPYC)."]}}